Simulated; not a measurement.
{"formula": "CsLiThS3", "space_group": "Cmcm", "property": "band gap", "method": {"name": "HSE06, without phonons or spin–orbit coupling, but for the values that name the coupling", "program": "dft", "known_error": "In our tests on 150 semiconductors to which it gave 1 to 4 eV, HSE06 missed the measured gap by 0.3 eV on average, and was up to about 1 eV too narrow in ionic ones."}, "notes": ["HSE06's band edges were sought on its k-mesh, at points where the ground state's bands lie at or near their edges, and where its own levels pointed to a narrower gap. So a place that symmetry doesn't fix is usually taken from those bands, and is only rough.", "The change that spin–orbit coupling makes to the gap is from HSE06 made self-consistent with it.", "Coordinates of k are in the reciprocal axes of the conventional cell."], "values": {"band_gap_eV": 3.7, "gap_type": "indirect", "valence_top_at": "near k = (0, 1, 0.12)", "conduction_bottom_at": "near k = (0.5, 0.01, 0)", "least_direct_gap_eV": 3.74, "least_direct_gap_at": "zone-boundary point k = (0, 1, 0)", "band_gap_with_spin_orbit_eV": 3.7, "least_direct_gap_with_spin_orbit_eV": 3.74}, "structure": {"cell": {"a": 4.203, "b": 14.826, "c": 10.838}, "sites": [["Cs", "4c", 0, 0.2617, 0.25], ["Li", "4c", 0, 0.5407, 0.25], ["Th", "4a", 0, 0, 0], ["S", "4c", 0, 0.9544, 0.25], ["S", "8f", 0, 0.3824, 0.5534]], "relaxed_in": "r²SCAN+rVV10", "starting_structure": "a calculated one from the Open Quantum Materials Database"}, "ground_state": {"method": "r²SCAN+rVV10", "program": "dft", "energy_above_hull_meV_per_atom": 0, "band_gap_eV": 3.21, "band_gap_with_spin_orbit_eV": 3.2, "magnetic_order": "none"}, "run_times": {"this_property": ["HSE06 single point with band energies, 2 runs (12 atoms): 12 s (12 k-points, bands at 2 k-points) and 24 s (20 k-points, bands at 8 k-points) on 16 vCPUs.", "HSE06+SOC single point with band energies (12 atoms, 12 k-points, bands at 2 k-points): 65 s on 16 vCPUs (AMD EPYC).", "Together these used 27 vCPU-minutes."]}}